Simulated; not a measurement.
{"formula": "Hf3Co2Rh", "space_group": "Cmmm", "property": "electric field gradients and quadrupole couplings", "method": {"name": "r²SCAN", "program": "dft", "known_error": "In our tests on 74 crystals, none a known magnet or with a U, 83 quadrupole couplings lay typically 10% from the measured ones, but small ones can be far off, and in four salts with nearly degenerate d orbitals Fe's Mössbauer splittings were mostly 1.6 to 3 times too large."}, "notes": ["The gradients are for atoms at rest. Vzz is the tensor's principal value of largest size. A coupling is the size of eQVzz/h, for the isotope's tabulated quadrupole moment Q (Stone, IAEA, INDC(NDS)-0833, 2021). A site's number counts its element's sites in the structure's order.", "Spin–orbit coupling is left out, which can move the gradients at and beside Hf. In our tests it moved some heavy elements' by next to nothing, and Bi's in Bi₂Se₃ by over half.", "The gradients are those of the magnetic state, whose order, uneven filling of the orbitals or slight distortion can give a site a gradient or an asymmetry that the structure's symmetry forbids. Where it makes a site's atoms differ, the largest is given. An NQR line leaves out the hyperfine field of that order, which would split it.", "The remaining notes are on the crystal's structure and ground state.", "r²SCAN puts the magnetic metals Cr, Fe and Co too low in energy beside many of their compounds, so one that has been made can seem unstable, most of all where that element is among its competing phases.", "r²SCAN can give a metal moments that are too large, or that the real one lacks, and can choose the wrong order."], "caution": "Some of these results are doubtful; see the notes after them.", "structure": {"cell": {"a": 4.513, "b": 13.558, "c": 3.223}, "sites": [["Hf", "2a", 0, 0, 0], ["Hf", "4i", 0, 0.3298, 0], ["Co", "4j", 0, 0.1657, 0.5], ["Rh", "2c", 0.5, 0, 0.5]], "relaxed_in": "r²SCAN", "starting_structure": "a calculated one from the Alexandria database"}, "values": {"sites": {"Hf1": {"Vzz_1e21_V_per_m2": 4.95, "asymmetry": 0.04, "isotope": "177Hf", "quadrupole_coupling_size_MHz": 403, "highest_NQR_line_MHz": 86.3}, "Hf2": {"Vzz_1e21_V_per_m2": -2.09, "asymmetry": 0.66, "isotope": "177Hf", "quadrupole_coupling_size_MHz": 171, "highest_NQR_line_MHz": 34.9}, "Co": {"Vzz_1e21_V_per_m2": -0.48, "asymmetry": 0.2, "Vzz_axis": "along c", "isotope": "59Co", "quadrupole_coupling_size_MHz": 4.83, "highest_NQR_line_MHz": 1.03}, "Rh": {"Vzz_1e21_V_per_m2": 3.36, "asymmetry": 0.48}}}, "ground_state": {"method": "r²SCAN", "program": "dft", "energy_above_hull_meV_per_atom": 18, "magnetic_order": "ferromagnetic"}, "notes_on_the_results": {"notes": ["At Co, a coarser mesh of k-points changes the gradient by 10%.", "By Löwdin's projections, Co's d orbitals hold 7.75 electrons, and dxy + dx²−y² − (dxz + dyz)/2 − dz² is +0.01, with z along the axis of Vzz. These counts move charge from anions to cations, so they compare only between sites with like neighbours, and to about 0.03 electron. A positive imbalance makes Vzz more positive, but uneven p orbitals, which aren't counted, often outweigh it.", "At Hf1, Hf2 and Rh, a coarser mesh of k-points may change the gradient by up to a quarter, or by 0.04 × 10²¹ V/m² where it is small."]}, "run_times": {"this_property": ["r²SCAN single point with electric field gradients, 2 runs (6 atoms, spin-polarised): 36 s (1,920 k-points) and 3.0 min (3,888 k-points) on 16 vCPUs.", "r²SCAN single point (6 atoms, 864 k-points, spin-polarised): 3.5 min on 4 vCPUs (Intel Xeon).", "Together these used 72 vCPU-minutes."]}}